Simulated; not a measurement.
{"material": "amorphous SiSnO₄ on Ga₂AsSb", "family": "amorphous insulators on silicon, germanium and other cubic channels", "design": {"channel": "Ga2AsSb", "host": "Sn", "guest": "Si", "share": 0.5, "nitrogen": 0}, "what": "one periodic stack of amorphous SiSnO₄ and Ga₂AsSb(001), with two interfaces", "formula": "Ga48Sn26As20O116Sb20Si26", "method": "A stack is periodic, with two abrupt interfaces on Ga₂AsSb(001), and has no native oxide, interlayer, hydrogen or fixed charge. Both of the channel's faces end in Ga. The insulator has just enough extra anions to take the electrons of the faces' cut bonds. The channel is an unstrained, ordered cell of eight atoms, and not a random alloy. The insulator was melted and quenched between the faces by the learned potential PET-MAD, with every mass set to 25 u, under restraints that keep the channel whole, its back bonds free of anions, the anions apart and the film unpolarised. Then r²SCAN relaxed it for up to about eight steps at one k-point, with the channel's inner planes held, and lined up the two sides by the potentials at their atoms. The insulator's edges are medians over 6 cells of the glass alone, which PET-MAD quenched and r²SCAN relaxed. They are from PBE0 with 1/ε∞ of exact exchange, in one snapshot of PET-MAD's zero-point and 300 K vibrations. The channel's edges are HSE06's at r²SCAN's lattice, with the valence edge raised as spin–orbit coupling raises r²SCAN's. The code is our DFT code, but for the channel's lattice and spin–orbit shift and the glass's ε∞, which are VASP's.", "check_against_measurements": {"summary": "This method failed its check, against internal photoemission from one group on 12 channels and photoemission from seven groups on silicon. Between channels, a change in the insulator's conduction edge over the channel's valence edge was 0.68 eV off (root mean square), where 0.5 was allowed and predicting no change gives 0.70. A change of insulator was 0.69 eV off for electrons, against 0.64, and 0.87 for holes, against 0.92. Without silica, both were about twice as far off as predicting no change. Against internal photoemission, the conduction edges of insulators other than silica lay 0.5 eV too low on silicon, on average, and 0.5 eV too high on germanium. Barriers for holes were 0.7 eV too high on average, and Al₂O₃'s and HfO₂'s on silicon 0.9 to 2.3 eV too high. Nine of the alloy channels weren't compared, SiGe among them. The channel's gap, which the barrier for electrons subtracts, is unchecked, as are the density, the permittivity and the bonds.", "properties": {}}, "caveats": ["The potential feels no long-range field, and it sets where the ions near the interface end up, and so the interface's dipole. Melting eight pairs again in r²SCAN moved their mean barriers by up to 0.7 eV, and the standard errors leave that out.", "A stack has a gap if r²SCAN gives it over 0.3 eV at its one k-point. The others are averaged in, and the mean is unsound if they are the majority.", "By our own rule, a cell is partly crystallised if its cations' strongest Bragg peak is over half a perfect crystal's. Glassy ones have 0.15 to 0.4 of it, and some lie between.", "The hybrid's gaps of these glasses can miss those of real films by about 2 eV either way. Silica's is 9.9 eV against a measured 8.9 (Afanas'ev and Stesmans, 2000)."], "this_stack": {"electron_barrier_ev": null, "hole_barrier_ev": null, "r2scan_gap_at_one_k_point_ev": 0.181}, "mean_of_all_stacks": {"electron_barrier_ev": null, "hole_barrier_ev": null, "percent_with_a_gap": 10.0}, "partly_crystallised": false, "strongest_bragg_peak_of_the_cations": 0.188, "mean_atom_of_the_channel_faces": {"bonds_to_insulator_anions": 2.188, "bonds_to_insulator_cations": 0.062, "bonds_along_the_face": 0.0, "share_with_under_four_bonds": 0.062}, "largest_force_left_ev_angstrom": 0.1, "quench_ps": 14.1, "structure_from_learned_potential": {"lattice_angstrom": [[11.814, 0.0, 0.0], [0.0, 11.814, 0.0], [0.0, 0.0, 36.001]], "sites_fractional": [["Ga", 0.0052, 0.9871, 0.4053], ["Ga", 0.1946, 0.2202, 0.4141], ["Ga", 0.9931, 0.4999, 0.404], ["Ga", 0.2351, 0.7912, 0.4109], ["Ga", 0.4772, 0.9787, 0.4127], ["Ga", 0.8013, 0.296, 0.4127], ["Ga", 0.5439, 0.4924, 0.4149], ["Ga", 0.7508, 0.6856, 0.4319], ["As", 0.1171, 0.3695, 0.3677], ["Sb", 0.3711, 0.1386, 0.3745], ["As", 0.126, 0.875, 0.3615], ["Sb", 0.3945, 0.5976, 0.3704], ["As", 0.6404, 0.367, 0.3707], ["Sb", 0.8733, 0.1265, 0.3695], ["As", 0.6194, 0.8729, 0.372], ["Sb", 0.859, 0.6417, 0.3686], ["Ga", 0.0065, 0.2459, 0.3272], ["Ga", 0.2496, 0.0098, 0.3282], ["Ga", 0.0057, 0.746, 0.327], ["Ga", 0.2363, 0.4941, 0.3294], ["Ga", 0.5121, 0.2507, 0.3304], ["Ga", 0.7306, 0.9974, 0.3306], ["Ga", 0.5098, 0.7554, 0.3299], ["Ga", 0.7406, 0.503, 0.3291], ["As", 0.125, 0.125, 0.2871], ["Sb", 0.375, 0.375, 0.2871], ["As", 0.125, 0.625, 0.2871], ["Sb", 0.375, 0.875, 0.2871], ["As", 0.625, 0.125, 0.2871], ["Sb", 0.875, 0.375, 0.2871], ["As", 0.625, 0.625, 0.2871], ["Sb", 0.875, 0.875, 0.2871], ["Ga", 0.0087, 0.0, 0.2461], ["Ga", 0.2413, 0.25, 0.2461], ["Ga", 0.0087, 0.5, 0.2461], ["Ga", 0.2413, 0.75, 0.2461], ["Ga", 0.5087, 0.0, 0.2461], ["Ga", 0.7413, 0.25, 0.2461], ["Ga", 0.5087, 0.5, 0.2461], ["Ga", 0.7413, 0.75, 0.2461], ["As", 0.125, 0.375, 0.2051], ["Sb", 0.375, 0.125, 0.2051], ["As", 0.125, 0.875, 0.2051], ["Sb", 0.375, 0.625, 0.2051], ["As", 0.625, 0.375, 0.2051], ["Sb", 0.875, 0.125, 0.2051], ["As", 0.625, 0.875, 0.2051], ["Sb", 0.875, 0.625, 0.2051], ["Ga", 0.0087, 0.25, 0.1641], ["Ga", 0.2413, 0.0, 0.1641], ["Ga", 0.0087, 0.75, 0.1641], ["Ga", 0.2413, 0.5, 0.1641], ["Ga", 0.5087, 0.25, 0.1641], ["Ga", 0.7413, 0.0, 0.1641], ["Ga", 0.5087, 0.75, 0.1641], ["Ga", 0.7413, 0.5, 0.1641], ["As", 0.125, 0.125, 0.1231], ["Sb", 0.375, 0.375, 0.1231], ["As", 0.125, 0.625, 0.1231], ["Sb", 0.375, 0.875, 0.1231], ["As", 0.625, 0.125, 0.1231], ["Sb", 0.875, 0.375, 0.1231], ["As", 0.625, 0.625, 0.1231], ["Sb", 0.875, 0.875, 0.1231], ["Ga", 0.0118, 0.9998, 0.0798], ["Ga", 0.2328, 0.262, 0.0803], ["Ga", 0.007, 0.505, 0.0789], ["Ga", 0.2489, 0.7428, 0.0801], ["Ga", 0.5042, 0.0086, 0.0845], ["Ga", 0.753, 0.2465, 0.081], ["Ga", 0.5034, 0.5055, 0.0814], ["Ga", 0.7417, 0.7497, 0.0801], ["As", 0.1175, 0.38, 0.0394], ["Sb", 0.3736, 0.1313, 0.0433], ["As", 0.1305, 0.8709, 0.0429], ["Sb", 0.3877, 0.6342, 0.035], ["As", 0.6255, 0.3697, 0.0489], ["Sb", 0.8945, 0.1251, 0.0314], ["As", 0.6213, 0.8901, 0.0461], ["Sb", 0.8713, 0.6301, 0.0358], ["Ga", 0.0365, 0.1403, 0.9704], ["Ga", 0.2668, 0.9779, 0.0032], ["Ga", 0.029, 0.7478, 0.9956], ["Ga", 0.2158, 0.5277, 0.999], ["Ga", 0.529, 0.2408, 0.0049], ["Ga", 0.7149, 0.0181, 0.0], ["Ga", 0.4917, 0.8124, 0.9975], ["Ga", 0.7205, 0.4915, 0.0036], ["Si", 0.7101, 0.1681, 0.5568], ["Si", 0.3252, 0.0549, 0.7587], ["Sn", 0.0416, 0.2945, 0.7651], ["O", 0.7641, 0.2983, 0.7202], ["O", 0.3717, 0.8923, 0.9813], ["O", 0.3312, 0.9308, 0.7765], ["Si", 0.571, 0.536, 0.5607], ["O", 0.6187, 0.935, 0.9046], ["O", 0.3365, 0.1104, 0.4682], ["O", 0.6293, 0.8183, 0.5896], ["O", 0.9987, 0.0633, 0.9267], ["O", 0.7027, 0.2674, 0.5874], ["O", 0.733, 0.6964, 0.6512], ["Si", 0.8417, 0.176, 0.4867], ["Si", 0.6034, 0.5581, 0.931], ["O", 0.1588, 0.3142, 0.716], ["Si", 0.659, 0.0429, 0.6803], ["Sn", 0.8302, 0.4557, 0.7466], ["O", 0.2667, 0.8697, 0.5838], ["Sn", 0.8335, 0.8789, 0.4786], ["Si", 0.1418, 0.4119, 0.6166], ["O", 0.4477, 0.6968, 0.6474], ["O", 0.746, 0.2384, 0.9193], ["Sn", 0.4101, 0.9643, 0.5844], ["O", 0.4342, 0.4651, 0.4523], ["O", 0.9403, 0.884, 0.4352], ["Si", 0.1864, 0.7651, 0.5922], ["O", 0.3172, 0.6594, 0.4174], ["O", 0.0852, 0.9416, 0.7704], ["O", 0.6705, 0.1784, 0.7909], ["Sn", 0.6506, 0.0987, 0.9229], ["O", 0.4618, 0.9313, 0.5263], ["O", 0.973, 0.2184, 0.4821], ["Sn", 0.7719, 0.9032, 0.7546], ["Si", 0.6531, 0.8127, 0.9241], ["O", 0.9085, 0.3971, 0.9244], ["O", 0.1686, 0.3004, 0.455], ["O", 0.2358, 0.6531, 0.5692], ["O", 0.588, 0.1361, 0.5387], ["Sn", 0.1292, 0.7019, 0.6907], ["O", 0.9429, 0.1405, 0.6143], ["O", 0.7967, 0.2187, 0.5267], ["O", 0.1788, 0.5445, 0.7016], ["O", 0.0389, 0.1031, 0.8303], ["Sn", 0.898, 0.9201, 0.9246], ["O", 0.7161, 0.0498, 0.7225], ["Si", 0.9518, 0.6929, 0.7746], ["O", 0.5535, 0.4499, 0.5268], ["O", 0.8473, 0.0243, 0.7857], ["Si", 0.4355, 0.1136, 0.8705], ["O", 0.9657, 0.1712, 0.7396], ["O", 0.8521, 0.8471, 0.712], ["O", 0.3633, 0.0619, 0.9057], ["O", 0.01, 0.6403, 0.5276], ["O", 0.6259, 0.9012, 0.7795], ["Sn", 0.5912, 0.7737, 0.6412], ["O", 0.753, 0.093, 0.6518], ["Si", 0.1101, 0.7148, 0.8359], ["Sn", 0.2399, 0.5099, 0.8788], ["Sn", 0.3441, 0.6051, 0.6146], ["O", 0.9937, 0.7048, 0.66], ["Si", 0.0164, 0.331, 0.9083], ["O", 0.4812, 0.4954, 0.9231], ["O", 0.7594, 0.2252, 0.4546], ["O", 0.1907, 0.6415, 0.4913], ["O", 0.3541, 0.243, 0.669], ["O", 0.4578, 0.7146, 0.4865], ["O", 0.7896, 0.7964, 0.9176], ["O", 0.9173, 0.9946, 0.8713], ["O", 0.7137, 0.3719, 0.6532], ["Sn", 0.8595, 0.7985, 0.6611], ["O", 0.3128, 0.4804, 0.5143], ["Si", 0.7755, 0.365, 0.933], ["O", 0.5226, 0.2919, 0.6276], ["Si", 0.9667, 0.7546, 0.5495], ["O", 0.4555, 0.5943, 0.5746], ["Sn", 0.346, 0.6013, 0.4734], ["Sn", 0.1981, 0.184, 0.8287], ["O", 0.6026, 0.6857, 0.912], ["O", 0.2457, 0.7935, 0.7129], ["O", 0.6158, 0.828, 0.9677], ["O", 0.0112, 0.6466, 0.812], ["O", 0.6249, 0.4729, 0.5966], ["O", 0.8424, 0.7481, 0.5681], ["Si", 0.1026, 0.4342, 0.6982], ["O", 0.2332, 0.1425, 0.777], ["O", 0.4508, 0.1092, 0.7591], ["O", 0.6589, 0.6354, 0.5478], ["O", 0.8771, 0.9254, 0.6263], ["O", 0.8509, 0.6114, 0.7611], ["Si", 0.0881, 0.2899, 0.4917], ["O", 0.1296, 0.0724, 0.4261], ["O", 0.8909, 0.4106, 0.426], ["O", 0.5373, 0.9967, 0.4614], ["Si", 0.0078, 0.1049, 0.8789], ["O", 0.6058, 0.1227, 0.9795], ["O", 0.1238, 0.1078, 0.6539], ["O", 0.1344, 0.2774, 0.6073], ["O", 0.4649, 0.3531, 0.9792], ["O", 0.0554, 0.788, 0.5818], ["O", 0.117, 0.6319, 0.9833], ["Si", 0.7081, 0.7581, 0.5587], ["Sn", 0.2511, 0.1706, 0.9259], ["O", 0.3409, 0.9028, 0.4273], ["O", 0.3512, 0.2044, 0.849], ["O", 0.4785, 0.0242, 0.8393], ["O", 0.2113, 0.7109, 0.6346], ["O", 0.7798, 0.0169, 0.9524], ["O", 0.6354, 0.5909, 0.4365], ["O", 0.8626, 0.7021, 0.4687], ["Sn", 0.2034, 0.8274, 0.7649], ["O", 0.2794, 0.0456, 0.7158], ["Sn", 0.2258, 0.9842, 0.4635], ["O", 0.5462, 0.1202, 0.6759], ["Si", 0.8358, 0.0535, 0.6179], ["Si", 0.4887, 0.2432, 0.6684], ["O", 0.1654, 0.9961, 0.5137], ["O", 0.153, 0.1268, 0.8821], ["O", 0.961, 0.2332, 0.8819], ["O", 0.9951, 0.8594, 0.9636], ["Sn", 0.4596, 0.0939, 0.506], ["O", 0.8836, 0.8105, 0.7875], ["Si", 0.6414, 0.351, 0.6155], ["O", 0.1399, 0.6468, 0.8729], ["O", 0.8761, 0.3353, 0.7827], ["O", 0.1322, 0.3273, 0.8083], ["Sn", 0.2213, 0.1746, 0.6906], ["Sn", 0.9809, 0.9475, 0.8126], ["O", 0.7016, 0.8401, 0.5213], ["O", 0.1086, 0.403, 0.8871], ["O", 0.1298, 0.078, 0.58], ["O", 0.3349, 0.1006, 0.5496], ["O", 0.2857, 0.482, 0.9563], ["O", 0.3453, 0.3052, 0.9202], ["O", 0.2179, 0.7251, 0.8075], ["O", 0.091, 0.2644, 0.9425], ["Sn", 0.8047, 0.1752, 0.7588], ["O", 0.83, 0.0401, 0.487], ["O", 0.0674, 0.4176, 0.6554], ["Sn", 0.1495, 0.5319, 0.5349], ["O", 0.7, 0.4697, 0.9157], ["O", 0.0608, 0.8399, 0.846], ["O", 0.9684, 0.8401, 0.5133], ["O", 0.0689, 0.6159, 0.4267], ["O", 0.6964, 0.4952, 0.7163], ["O", 0.6884, 0.8253, 0.4504], ["O", 0.0654, 0.4161, 0.5061], ["O", 0.9961, 0.4334, 0.7283], ["O", 0.766, 0.3674, 0.978], ["O", 0.5467, 0.1736, 0.8884], ["O", 0.0504, 0.7151, 0.7436], ["Si", 0.0797, 0.1529, 0.614], ["Si", 0.1958, 0.1002, 0.5413], ["Sn", 0.0368, 0.7085, 0.4714], ["O", 0.1918, 0.0883, 0.9719], ["Sn", 0.5578, 0.8443, 0.4885], ["Sn", 0.564, 0.0507, 0.7938], ["O", 0.1601, 0.2205, 0.5235], ["O", 0.6265, 0.9117, 0.6707], ["O", 0.6224, 0.5745, 0.9756], ["O", 0.7646, 0.0598, 0.579], ["Si", 0.3967, 0.4085, 0.9453], ["O", 0.0865, 0.4812, 0.5832], ["Si", 0.6732, 0.3742, 0.6961], ["O", 0.5436, 0.331, 0.6987], ["O", 0.2717, 0.4569, 0.6241], ["O", 0.1556, 0.8289, 0.4541], ["Sn", 0.4344, 0.3592, 0.5018]]}, "structure_after_r2scan": {"lattice_angstrom": [[11.814, 0.0, 0.0], [0.0, 11.814, 0.0], [0.0, 0.0, 36.001]], "sites_fractional": [["Ga", 0.0125, 0.9641, 0.4086], ["Ga", 0.2117, 0.1946, 0.4159], ["Ga", 0.0186, 0.4633, 0.4077], ["Ga", 0.2469, 0.7757, 0.4085], ["Ga", 0.4921, 0.9599, 0.4134], ["Ga", 0.7997, 0.2887, 0.4117], ["Ga", 0.5444, 0.4709, 0.416], ["Ga", 0.7503, 0.6487, 0.4393], ["As", 0.1352, 0.3507, 0.3672], ["Sb", 0.3831, 0.1202, 0.3738], ["As", 0.1292, 0.863, 0.3621], ["Sb", 0.4023, 0.5836, 0.3695], ["As", 0.6426, 0.3576, 0.37], ["Sb", 0.8823, 0.1135, 0.3737], ["As", 0.6364, 0.8566, 0.3665], ["Sb", 0.8155, 0.6806, 0.3706], ["Ga", 0.0038, 0.2401, 0.328], ["Ga", 0.2466, 0.0047, 0.3277], ["Ga", 0.9991, 0.7417, 0.3279], ["Ga", 0.2371, 0.4943, 0.3289], ["Ga", 0.5115, 0.2489, 0.3292], ["Ga", 0.7408, 0.0016, 0.3288], ["Ga", 0.5059, 0.7455, 0.328], ["Ga", 0.74, 0.5057, 0.3305], ["As", 0.125, 0.125, 0.2871], ["Sb", 0.375, 0.375, 0.2871], ["As", 0.125, 0.625, 0.2871], ["Sb", 0.375, 0.875, 0.2871], ["As", 0.625, 0.125, 0.2871], ["Sb", 0.875, 0.375, 0.2871], ["As", 0.625, 0.625, 0.2871], ["Sb", 0.875, 0.875, 0.2871], ["Ga", 0.0087, 0.0, 0.2461], ["Ga", 0.2413, 0.25, 0.2461], ["Ga", 0.0087, 0.5, 0.2461], ["Ga", 0.2413, 0.75, 0.2461], ["Ga", 0.5087, 0.0, 0.2461], ["Ga", 0.7413, 0.25, 0.2461], ["Ga", 0.5087, 0.5, 0.2461], ["Ga", 0.7413, 0.75, 0.2461], ["As", 0.125, 0.375, 0.2051], ["Sb", 0.375, 0.125, 0.2051], ["As", 0.125, 0.875, 0.2051], ["Sb", 0.375, 0.625, 0.2051], ["As", 0.625, 0.375, 0.2051], ["Sb", 0.875, 0.125, 0.2051], ["As", 0.625, 0.875, 0.2051], ["Sb", 0.875, 0.625, 0.2051], ["Ga", 0.0087, 0.25, 0.1641], ["Ga", 0.2413, 0.0, 0.1641], ["Ga", 0.0087, 0.75, 0.1641], ["Ga", 0.2413, 0.5, 0.1641], ["Ga", 0.5087, 0.25, 0.1641], ["Ga", 0.7413, 0.0, 0.1641], ["Ga", 0.5087, 0.75, 0.1641], ["Ga", 0.7413, 0.5, 0.1641], ["As", 0.125, 0.125, 0.1231], ["Sb", 0.375, 0.375, 0.1231], ["As", 0.125, 0.625, 0.1231], ["Sb", 0.375, 0.875, 0.1231], ["As", 0.625, 0.125, 0.1231], ["Sb", 0.875, 0.375, 0.1231], ["As", 0.625, 0.625, 0.1231], ["Sb", 0.875, 0.875, 0.1231], ["Ga", 0.0097, 0.9993, 0.0796], ["Ga", 0.2377, 0.2546, 0.0811], ["Ga", 0.0021, 0.5092, 0.0798], ["Ga", 0.2467, 0.7418, 0.081], ["Ga", 0.503, 0.0085, 0.0842], ["Ga", 0.7539, 0.2454, 0.0807], ["Ga", 0.5066, 0.5004, 0.0817], ["Ga", 0.7423, 0.7485, 0.0803], ["As", 0.1353, 0.396, 0.0426], ["Sb", 0.3704, 0.1251, 0.0418], ["As", 0.1271, 0.8672, 0.0436], ["Sb", 0.3839, 0.6283, 0.0365], ["As", 0.6251, 0.3651, 0.0473], ["Sb", 0.8941, 0.1227, 0.0305], ["As", 0.6211, 0.8876, 0.0458], ["Sb", 0.8657, 0.6253, 0.0349], ["Ga", 0.0304, 0.125, 0.9687], ["Ga", 0.2616, 0.9699, 0.0035], ["Ga", 0.0216, 0.7454, 0.998], ["Ga", 0.2133, 0.5301, 0.9946], ["Ga", 0.5244, 0.2366, 0.0046], ["Ga", 0.7161, 0.0178, 0.0002], ["Ga", 0.4901, 0.8075, 0.998], ["Ga", 0.7214, 0.4824, 0.0017], ["Si", 0.7151, 0.1377, 0.5563], ["Si", 0.3139, 0.0207, 0.758], ["Sn", 0.0356, 0.2525, 0.7623], ["O", 0.7576, 0.263, 0.7187], ["O", 0.3673, 0.8824, 0.9826], ["O", 0.3183, 0.8972, 0.7763], ["Si", 0.5663, 0.5093, 0.5602], ["O", 0.6142, 0.9247, 0.905], ["O", 0.3436, 0.0907, 0.4677], ["O", 0.6252, 0.7885, 0.5901], ["O", 0.9948, 0.0455, 0.9249], ["O", 0.7107, 0.2459, 0.5836], ["O", 0.7276, 0.6646, 0.6509], ["Si", 0.842, 0.1555, 0.483], ["Si", 0.5999, 0.547, 0.9298], ["O", 0.1517, 0.2775, 0.7114], ["Si", 0.6562, 0.0107, 0.6799], ["Sn", 0.8267, 0.4194, 0.7461], ["O", 0.2602, 0.8453, 0.5841], ["Sn", 0.8299, 0.8594, 0.4803], ["Si", 0.1347, 0.3865, 0.614], ["O", 0.4431, 0.6637, 0.6467], ["O", 0.7399, 0.2304, 0.9183], ["Sn", 0.4044, 0.9359, 0.5835], ["O", 0.4288, 0.4395, 0.4518], ["O", 0.9571, 0.853, 0.4406], ["Si", 0.1796, 0.7402, 0.5923], ["O", 0.3184, 0.6391, 0.4165], ["O", 0.0705, 0.9056, 0.7726], ["O", 0.6601, 0.1469, 0.7889], ["Sn", 0.6461, 0.0897, 0.9224], ["O", 0.456, 0.9087, 0.5255], ["O", 0.9748, 0.1948, 0.4789], ["Sn", 0.7634, 0.8697, 0.7558], ["Si", 0.6463, 0.8006, 0.9237], ["O", 0.9071, 0.3859, 0.9184], ["O", 0.1665, 0.2847, 0.4531], ["O", 0.2289, 0.6314, 0.5672], ["O", 0.5926, 0.1109, 0.5379], ["Sn", 0.1194, 0.6661, 0.6934], ["O", 0.9407, 0.1089, 0.6146], ["O", 0.8082, 0.1716, 0.5259], ["O", 0.1707, 0.5087, 0.7019], ["O", 0.0358, 0.075, 0.8296], ["Sn", 0.8894, 0.9062, 0.9248], ["O", 0.7133, 0.0149, 0.7219], ["Si", 0.9405, 0.6586, 0.7774], ["O", 0.5492, 0.4236, 0.5262], ["O", 0.8375, 0.9924, 0.7864], ["Si", 0.4308, 0.0967, 0.8699], ["O", 0.9566, 0.1311, 0.7378], ["O", 0.8408, 0.8055, 0.7137], ["O", 0.3599, 0.0508, 0.906], ["O", 0.0182, 0.6411, 0.5242], ["O", 0.6151, 0.8715, 0.7791], ["Sn", 0.5856, 0.7421, 0.6412], ["O", 0.7507, 0.0628, 0.652], ["Si", 0.0954, 0.6864, 0.8399], ["Sn", 0.2382, 0.4893, 0.877], ["Sn", 0.3362, 0.5786, 0.6131], ["O", 0.9875, 0.6726, 0.6617], ["Si", 0.0126, 0.3121, 0.9043], ["O", 0.4793, 0.4807, 0.9222], ["O", 0.7618, 0.2321, 0.4567], ["O", 0.1795, 0.6019, 0.4828], ["O", 0.355, 0.2103, 0.6656], ["O", 0.4477, 0.696, 0.4863], ["O", 0.783, 0.7824, 0.9174], ["O", 0.9074, 0.9766, 0.8705], ["O", 0.7152, 0.3396, 0.6509], ["Sn", 0.8532, 0.7667, 0.6619], ["O", 0.3084, 0.4606, 0.5142], ["Si", 0.7758, 0.3569, 0.9305], ["O", 0.5279, 0.254, 0.6243], ["Si", 0.9606, 0.7428, 0.5497], ["O", 0.4503, 0.5667, 0.5742], ["Sn", 0.3429, 0.5776, 0.4718], ["Sn", 0.1931, 0.1612, 0.8278], ["O", 0.5955, 0.6744, 0.9108], ["O", 0.2346, 0.7579, 0.7157], ["O", 0.6106, 0.8127, 0.9673], ["O", 0.9993, 0.6175, 0.8154], ["O", 0.6204, 0.445, 0.5959], ["O", 0.8379, 0.714, 0.568], ["Si", 0.0945, 0.3989, 0.6956], ["O", 0.2229, 0.1086, 0.7766], ["O", 0.4399, 0.0739, 0.7582], ["O", 0.6516, 0.6102, 0.5467], ["O", 0.8743, 0.8939, 0.6274], ["O", 0.8443, 0.5709, 0.7644], ["Si", 0.0873, 0.2679, 0.49], ["O", 0.1386, 0.0506, 0.4279], ["O", 0.8768, 0.4215, 0.4157], ["O", 0.5443, 0.9751, 0.4625], ["Si", 0.0026, 0.0846, 0.8777], ["O", 0.6025, 0.1182, 0.9789], ["O", 0.1293, 0.0739, 0.6498], ["O", 0.1275, 0.2511, 0.6061], ["O", 0.4512, 0.3495, 0.9811], ["O", 0.0483, 0.7655, 0.5835], ["O", 0.1177, 0.6383, 0.9823], ["Si", 0.7045, 0.7306, 0.5588], ["Sn", 0.2448, 0.1584, 0.9248], ["O", 0.3547, 0.8828, 0.426], ["O", 0.3463, 0.1855, 0.8473], ["O", 0.469, 0.0014, 0.8396], ["O", 0.206, 0.6823, 0.6339], ["O", 0.775, 0.0087, 0.9516], ["O", 0.6352, 0.5545, 0.4443], ["O", 0.8648, 0.6809, 0.4728], ["Sn", 0.1896, 0.7929, 0.7676], ["O", 0.269, 0.0122, 0.7149], ["Sn", 0.2385, 0.9601, 0.4628], ["O", 0.5441, 0.0887, 0.6757], ["Si", 0.8339, 0.0221, 0.6186], ["Si", 0.4902, 0.2113, 0.6656], ["O", 0.1712, 0.9719, 0.5119], ["O", 0.1485, 0.1096, 0.8813], ["O", 0.9543, 0.2125, 0.8793], ["O", 0.9811, 0.8558, 0.9664], ["Sn", 0.4616, 0.0735, 0.5067], ["O", 0.8707, 0.7761, 0.789], ["Si", 0.6436, 0.3214, 0.613], ["O", 0.1274, 0.6181, 0.8765], ["O", 0.8709, 0.2967, 0.7813], ["O", 0.1259, 0.2987, 0.804], ["Sn", 0.2233, 0.1413, 0.6872], ["Sn", 0.9683, 0.9186, 0.8153], ["O", 0.6961, 0.8183, 0.5226], ["O", 0.1125, 0.372, 0.8823], ["O", 0.1233, 0.0545, 0.5765], ["O", 0.3336, 0.0787, 0.5495], ["O", 0.2797, 0.4768, 0.9529], ["O", 0.3407, 0.2928, 0.9206], ["O", 0.2046, 0.6978, 0.8118], ["O", 0.0831, 0.2495, 0.9403], ["Sn", 0.7959, 0.1409, 0.7577], ["O", 0.823, 0.0232, 0.4722], ["O", 0.0593, 0.3941, 0.6526], ["Sn", 0.1419, 0.5142, 0.5319], ["O", 0.6981, 0.4613, 0.914], ["O", 0.0432, 0.8105, 0.8497], ["O", 0.9475, 0.8452, 0.5202], ["O", 0.0466, 0.6093, 0.4182], ["O", 0.6993, 0.4629, 0.7138], ["O", 0.6869, 0.7961, 0.4521], ["O", 0.0588, 0.3934, 0.5044], ["O", 0.9879, 0.3937, 0.7255], ["O", 0.7763, 0.3636, 0.9755], ["O", 0.5439, 0.1576, 0.886], ["O", 0.0408, 0.6774, 0.7463], ["Si", 0.0766, 0.1247, 0.6118], ["Si", 0.1957, 0.0775, 0.5394], ["Sn", 0.0371, 0.6966, 0.4654], ["O", 0.1864, 0.0764, 0.9709], ["Sn", 0.5547, 0.82, 0.489], ["Sn", 0.5533, 0.0207, 0.7936], ["O", 0.1618, 0.198, 0.5209], ["O", 0.6233, 0.8799, 0.6704], ["O", 0.6198, 0.5625, 0.9742], ["O", 0.7611, 0.0293, 0.5801], ["Si", 0.3915, 0.3988, 0.9446], ["O", 0.0823, 0.4556, 0.5799], ["Si", 0.673, 0.3424, 0.6937], ["O", 0.5418, 0.3033, 0.6949], ["O", 0.2649, 0.4299, 0.6221], ["O", 0.1716, 0.8043, 0.4537], ["Sn", 0.4272, 0.3376, 0.5016]]}, "definitions": "The barrier for holes is the channel's valence edge less the insulator's, and that for electrons is the insulator's conduction edge less the channel's. By our own rule, the glass's valence edge passes over one filled level for every 20 anions, which in oxides usually puts it 0.2 to 0.7 eV under the highest, and with nitrogen can put it further. Its conduction edge passes over up to as many empty levels that are spread over fewer than ten atoms.", "notes_on_the_results": {"why_null": "Most of this design's stacks have no gap, so charge can cross their interfaces and pin the line-up. The mean barriers are left null, as are those of each stack with no gap."}, "run_times": ["r²SCAN and HSE06 on the channel's crystal in our DFT code (8 atoms): 91 s on 16 vCPUs (AMD EPYC).", "melt, quench and vibrations of the glass with PET-MAD, 6 runs (114 atoms): 2,376 to 2,597 s each on 4 vCPUs (AMD EPYC).", "r²SCAN relaxation of the glass in our DFT code, 6 runs (114 atoms): 171 to 1,532 s each on 16 vCPUs (AMD EPYC, Intel Xeon).", "levels of the glass in our DFT code, once with HSE06 and twice with dielectric-dependent PBE0, 6 runs (114 atoms): 334 to 746 s each on 16 vCPUs (AMD EPYC, Intel Xeon).", "melt and quench of the insulator on the channel with PET-MAD, 10 runs (256 atoms): 455 to 1,346 s each on 16 vCPUs (AMD EPYC, Intel Xeon).", "r²SCAN relaxation of the stack in our DFT code, 10 runs (256 atoms): 299 to 738 s each on 16 vCPUs (AMD EPYC, Intel Xeon)."]}